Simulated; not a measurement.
{"formula": "C24H30N4O6P2", "space_group": "P-1", "property": "effective masses", "method": {"name": "r²SCAN+rVV10 without spin–orbit coupling or phonons, as the bare bands' conductivity masses, averaged over each edge's carriers at 300 K", "program": "The DFT code and BoltzTraP2 26.3.1"}, "notes": ["A carrier's mass is the harmonic mean over directions.", "The distance to the next band is the least at one k-point, among the states within 0.1 eV of the edge.", "A density-of-states mass gives the effective density of states at 300 K, and can lie under the conductivity mass where a band isn't parabolic.", "Values are capped at 50 mₑ. A heavier mass is only rough, and the interpolation's noise can make it far too light.", "The remaining notes are on the crystal's structure and ground state.", "In a crystal of molecules, the gap in r²SCAN+rVV10 was typically 35 to 45% narrower than by G₀W₀ in our tests."], "structure": {"cell": {"a": 7.855, "b": 9.306, "c": 9.668, "alpha": 119.79, "beta": 101.23, "gamma": 98.67}, "sites": [["C", "2i", -0.0204, 0.1688, 0.4682], ["C", "2i", 0.0023, 0.1634, 0.2109], ["C", "2i", 0.045, 0.5911, 0.0514], ["C", "2i", 0.0613, 0.2926, 0.9177], ["C", "2i", 0.1757, 0.4115, 0.4908], ["C", "2i", 0.2288, 0.5007, 0.669], ["C", "2i", 0.2465, 0.3527, 0.9869], ["C", "2i", 0.2383, 0.6512, 0.1209], ["C", "2i", 0.2608, 0.4963, 0.4229], ["C", "2i", 0.3346, 0.5319, 0.0894], ["C", "2i", 0.3497, 0.6624, 0.7656], ["C", "2i", 0.3833, 0.6567, 0.5277], ["H", "2i", 0.0065, 0.8449, 0.1635], ["H", "2i", -0.0202, 0.2483, 0.1667], ["H", "2i", 0.0809, 0.7516, 0.4392], ["H", "2i", 0.1251, 0.9378, 0.8435], ["H", "2i", 0.1261, 0.9494, 0.6297], ["H", "2i", 0.0868, 0.1364, 0.5275], ["H", "2i", 0.1076, 0.1051, 0.167], ["H", "2i", 0.1728, 0.4449, 0.7311], ["H", "2i", 0.2322, 0.436, 0.2891], ["H", "2i", 0.326, 0.2618, 0.9595], ["H", "2i", 0.3848, 0.7402, 0.9012], ["H", "2i", 0.3819, 0.0565, 0.5687], ["H", "2i", 0.4523, 0.7258, 0.4819], ["H", "2i", 0.4809, 0.5776, 0.1441], ["H", "2i", 0.5182, 0.8646, 0.7732], ["P", "2i", 0.3598, 0.8804, 0.2421], ["O", "2i", 0.2927, 0.9763, 0.3898], ["O", "2i", 0.3425, 0.9422, 0.1236], ["O", "2i", 0.4361, 0.1132, 0.6965], ["N", "2i", 0.0507, 0.2569, 0.3931], ["N", "2i", 0.4256, 0.7388, 0.696]], "relaxed_in": "r²SCAN+rVV10", "starting_structure": "a measured one from the Crystallography Open Database"}, "values": {"electron_mass_mₑ": 5.4, "electron_masses_by_direction_mₑ": {"along a": 1.9, "at 2° from [01−1]": 41, "at 20° from [011]": "over 50"}, "electron_density_of_states_mass_mₑ": 8.2, "effective_density_of_conduction_states_at_300_K_per_cm3": 5.9e+20, "conduction_bottom_at": "Γ", "distance_to_the_next_conduction_band_eV": 0.38, "hole_mass_mₑ": 30, "hole_masses_by_direction_mₑ": {"at 22° from [110]": 17, "at 12° from [101]": 40, "at 19° from [1−1−1]": "over 50"}, "hole_density_of_states_mass_mₑ": 14, "effective_density_of_valence_states_at_300_K_per_cm3": 1.3e+21, "valence_top_at": "Γ", "distance_to_the_next_valence_band_eV": 0.0}, "ground_state": {"method": "r²SCAN+rVV10", "program": "dft", "energy_above_hull_meV_per_atom": 158, "magnetic_order": "none"}, "notes_on_the_results": {"notes": ["Electrons, whose edge lies at Γ: 1.91 mₑ along a, 40.7 at 2° from [01−1] and 140 at 20° from [011], with a harmonic mean of 5.41. Their density-of-states mass, with all bands and valleys, is 8.17 mₑ. At the edge's own wavevector, the next band lies 0.43 eV higher. Among the states within 0.1 eV of the edge, that vertical distance falls to about 0.38 eV.", "Holes, whose edge lies at Γ: 17.3 mₑ at 22° from [110], 40.1 at 12° from [101] and 58 at 19° from [1−1−1], with a harmonic mean of 29.9. Their density-of-states mass, with all bands and valleys, is 13.6 mₑ. At the edge's own wavevector, the next band lies 0.13 eV lower. Among the states within 0.1 eV of the edge, that vertical distance falls to zero.", "The remaining notes are on the crystal's structure and ground state.", "Its volume ends 6% smaller than in the measured structure from which it began. The calculation leaves out thermal and zero-point expansion."], "on_the_method": {"known_error": "We have no test on crystals of molecules or on bands as narrow as its electrons' and holes', whose masses depend strongly on the functional, and whose real carriers often hop as small polarons."}}, "run_times": {"this_property": ["r²SCAN+rVV10 single point with band energies, 5 runs (66 atoms, 18 k-points): from 8 s (bands at 33 k-points) to 45 s (bands at 320 k-points) on 16 vCPUs, summing to 2.3 min.", "BoltzTraP2, band interpolation and Boltzmann transport (66 atoms, 5 bands, 356 irreducible k-points): 4 s on 4 vCPUs (Intel Xeon).", "Together these used 38 vCPU-minutes."]}}